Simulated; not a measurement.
{"formula": "BiPdO3", "space_group": "P2_1/m", "property": "relaxed structure and formation energy", "method": {"name": "r²SCAN", "program": "dft", "known_error": "On oxides and halides in our tests, it missed measured formation enthalpies by 0.07 eV per atom and volumes by 1% on average. Its competing phases and elements may have used any of our builds. Put on one zero, their energies agreed within 0.13 meV per atom in nine of ten, but about one magnetic run in fifty ended in another state."}, "notes": ["A learned potential took the relaxation's first steps, and DFT finished it. No distortion of lower symmetry was looked for, except any that an order of spins or orbitals brings, so the crystal may be unstable against one.", "The values with spin–orbit coupling rest on a further run, with no atom moved. All the others leave it out. In our tests on four compounds of Pb, formation energies lay 0.12 eV per atom below measured enthalpies on average without the coupling, and 0.03 below with it.", "The hull is built from a list of measured and predicted phases of these elements, in the same method. Most of those were relaxed by a learned potential and then loosely by DFT, which in a few left the potential's cell as it was.", "In our tests the cohesive energies of 22 transition metals missed by 0.4 eV per atom on average, and a compound carries its elements' errors in proportion.", "Without spin–orbit coupling, which lowers free atoms of Tl, Pb, Bi and Po, the cohesive energy is too high.", "A label such as Bi1 counts that element's sites, in the structure's order."], "caution": "Some of these results are doubtful; see the notes after them.", "values": {"formation_energy_eV_per_atom": -0.896, "energy_above_hull_meV_per_atom": 49, "cohesive_energy_eV_per_atom": 3.88, "band_gap_eV": 0.64, "gap_is_direct": false, "least_direct_gap_eV": 0.66, "density_g_per_cm3": 9.34, "volume_Å3_per_atom": 12.93, "magnetic_order": "none", "formation_energy_with_spin_orbit_eV_per_atom": -0.804, "band_gap_with_spin_orbit_eV": 0.62, "least_direct_gap_with_spin_orbit_eV": 0.63, "dimensions_of_bonding": 3, "is_polar": false, "nearest_neighbours_Å": {"Pd–O": 1.99, "Bi–O": 2.12}, "neighbours": {"Bi1": "6 O at 2.12 to 2.52 Å", "Bi2": "7 O at 2.33 to 2.57 Å", "Pd1": "6 O (2 at 1.99, 2 at 2.01 and 2 at 2.04 Å) [PdO₆ octahedron, angles 81 to 99°]", "Pd2": "4 O (2 at 2.03 and 2 at 2.04 Å) [PdO₄ square]", "O1 and O4": "2 Pd at 1.99 to 2.04 Å (128 to 135° apart) and 2 Bi at 2.33 to 2.57 Å", "O2": "2 Pd at 2.03 Å and 1 Bi at 2.12 Å", "O3": "1 Pd at 2.01 Å and 3 Bi (1 at 2.28 and 2 at 2.52 Å)"}, "shortest_distances_of_other_pairs_Å": {"Bi–Pd": 3.34, "Bi–Bi": 3.52, "Pd–Pd": 3.66}, "lowest_mixture_of_other_formulas": [{"formula": "BiPd2O4", "space_group": "P-1", "share_of_atoms": 0.509, "formation_energy_eV_per_atom": -0.861, "structure_is_from": "the Materials Project"}, {"formula": "Bi3Pd3O11", "space_group": "Pn-3", "share_of_atoms": 0.309, "formation_energy_eV_per_atom": -0.884, "structure_is_by_analogy": true}, {"formula": "Bi2O3", "space_group": "P2_1/c", "share_of_atoms": 0.182, "formation_energy_eV_per_atom": -1.284, "structure_is_from": "the Materials Project"}], "energy_above_that_mixture_meV_per_atom": 49}, "structure": {"cell": {"a": 5.793, "b": 7.367, "c": 6.284, "beta": 105.39}, "sites": [["Bi", "2e", 0.0036, 0.25, 0.5477], ["Bi", "2e", 0.539, 0.25, 0.0552], ["Pd", "2a", 0, 0, 0], ["Pd", "2d", 0.5, 0, 0.5], ["O", "2e", 0.1091, 0.25, 0.9529], ["O", "2e", 0.3515, 0.25, 0.4987], ["O", "4f", 0.1235, 0.5503, 0.7357], ["O", "4f", 0.3488, 0.5362, 0.1709]], "relaxed_in": "r²SCAN", "before_relaxation": {"source": "a calculated one from the Alexandria database", "space_group": "P2_1/m", "cell": {"a": 5.835, "b": 7.46, "c": 6.352, "beta": 104.88}, "sites": [["Bi", "2e", 0.0111, 0.25, 0.5487], ["Bi", "2e", 0.5375, 0.25, 0.066], ["Pd", "2a", 0, 0, 0], ["Pd", "2d", 0.5, 0, 0.5], ["O", "2e", 0.1112, 0.25, 0.9486], ["O", "2e", 0.3529, 0.25, 0.4733], ["O", "4f", 0.1263, 0.5501, 0.733], ["O", "4f", 0.3533, 0.5365, 0.17]]}}, "notes_on_the_results": {"notes": ["With a gap as narrow as this crystal's, r²SCAN can put the wrong valley lowest, as it does in Ge.", "Through its 6 O, Bi1 shares edges with 3 Bi and 2 Pd, and corners with 3 Bi (Bi–O–Bi 103 to 147°) and 4 Pd. Through its 7 O, Bi2 shares edges with 3 Bi and 4 Pd, and corners with 3 Bi and 4 Pd. Through its 6 O, Pd1 shares edges with 6 Bi, and corners with 2 Bi and 4 Pd (Pd–O–Pd 128 to 135°). Through its 4 O, Pd2 shares corners with 6 Bi and 4 Pd (Pd–O–Pd 128 to 130°).", "The formation energy is relative to rhombohedral Bi, fcc Pd (ferromagnetic in r²SCAN, unlike the real metal; the moments lower that metal by about 10 meV per Pd atom) and O₂ molecules.", "Only estimates put some other structures of this formula higher, so one may still be lower. They rest partly on stored DFT results in the DFT code's r²SCAN+rVV10, shifted by a fit to the scale of the DFT code's r²SCAN, and partly on a structure that a learned potential relaxed, and DFT didn't. The nearest are in space groups P2_1/c, R3c and Pnma, and are estimated to lie about 5, 40 and 55 meV per atom higher.", "The relaxed crystal is itself among the listed phases, one from Alexandria.", "No moments survive from a start with parallel spins.", "The band gap is indirect, from a point near k = (0.5, 0.17, −0.5) to a point near k = (0.27, 0, −0.02). The least direct gap lies at the zone-boundary point k = (0.5, 0, −0.5). Here k is in the reciprocal axes of the conventional cell.", "Spin–orbit coupling changes the gap by at most a third, and on average narrows the direct gaps by under a third of the least one, so the bands are taken not to be inverted by it.", "In our tests on compounds of Rh, Ir, Pd, Pt or Au with oxygen or a halogen, so narrow a gap in r²SCAN was typically 45 to 65% narrower than HSE06's, which may itself be too wide."]}, "run_times": {"relaxation_and_ground_state": ["The learned potential PET-MAD, first guess at the structure, which DFT may not use (20 atoms): 18 s on 4 vCPUs (AMD EPYC).", "r²SCAN single point, 2 runs (20 atoms): 16 s (48 k-points) and 22 s (36 k-points, spin-polarised) on 4 vCPUs (AMD EPYC).", "r²SCAN single point, 2 runs (20 atoms): 11 s (150 k-points) and 13 s (192 k-points) on 16 vCPUs (AMD EPYC).", "r²SCAN relaxation (20 atoms, 72 k-points, 8 steps): 15 s on 16 vCPUs (AMD EPYC).", "r²SCAN single point with band energies, 3 runs (20 atoms, 90 k-points): from 8 s (bands at 20 k-points) to 21 s (bands at 156 k-points) on 16 vCPUs (AMD EPYC), summing to 44 s.", "r²SCAN+SOC single point with band energies, 2 runs (20 atoms, 48 k-points): 25 s (bands at 13 k-points) and 30 s (with a search for the band edges over many further k-points) on 16 vCPUs (AMD EPYC).", "Together these used 41 vCPU-minutes."]}}